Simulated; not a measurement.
{"material": "amorphous SiO₂/largely crystalline HfO₂ with an oxide layer of 75% Sr and 25% La", "family": "dipole layers between amorphous silica and largely crystalline hafnia", "design": {"dopant": "La", "codopant": "Sr", "share": 75}, "added_cations_1e14_per_cm2": {"La": 1.81, "Sr": 5.44}, "method": "Learned potentials made this structure. NEP89 quenched the two films, and PET-MAD relaxed them, and then, with every mass set to 25 u, melted the middle of the stack at 5000 K, held it at 3200 K for 4.5 ps, cooled it to 1400 K in 9 ps and then to 100 K, and relaxed it. r²SCAN at 500 eV (PAW, Γ point, dipole correction) then relaxed it for up to 12 steps, towards 0.12 eV/Å. Atoms tagged 0 stayed where the potentials put them, and those tagged 2 moved as one body. The undoped stacks' and crystalline oxides' values were calculated beforehand in the DFT code, with the same PAW files. A threshold shift is the vacuum step of a blank, which is the same stack with a layer of HfO₂, less this stack's.", "check_against_measurements": "This method missed its check: for six elements, differences between mean shifts were 0.32 V off, where 0.25 was allowed and predicting no change gives 0.44. That supports a large change's direction, and not its size. The other quantities are unchecked. Measured with Sr alone, in other stacks: the most negative of five caps of unknown dose (Kirsch et al., Applied Physics Letters, 2008), whose shifts were 0.25 to 0.6 V in size (Sivasubramani et al., VLSI Symposium 2007).", "limits": "There is no silicon channel, gate metal or fixed charge, and the layer was put at the interface by hand. The potentials have no explicit long-range electrostatics. PET-MAD's energies favour large dipoles more than r²SCAN's do, so it probably exaggerates differences between layers. The slab's free faces can set its gap. The melt's height is fixed by an assumed volume for each oxide, which the added thickness mostly repeats.", "note": "This is one small glass. Its step scatters from glass to glass by 0.6 to 1.2 V, depending on the layer, so only the mean of many is a prediction. A state's shares are as the DFT code divides it among the atoms, and another division would give other shares.", "zero_of_the_shifts": "The blank only adds HfO₂ to HfO₂, which should shift nothing, yet its vacuum step lies 0.26 ± 0.05 V from that of the stack with no layer, for an unknown cause. So the zero of these shifts is unsure by about that much, and those from the blank were mostly more negative than the measured ones.", "threshold_shift_of_all_cells_V": {"mean": -1.017, "standard_error": 0.077, "cells": 128, "mean_from_the_stack_with_no_layer": -0.752}, "r2SCAN": {"vacuum_step_hafnia_less_silica_eV": 1.078, "slab_gap_eV": 3.078, "highest_filled_state_shares": {"Si": 0.0, "O": 0.95, "Hf": 0.05, "Sr": 0.01, "La": 0.0}, "lowest_empty_state_shares": {"Si": 0.19, "O": 0.71, "Hf": 0.0, "Sr": 0.09, "La": 0.0}, "threshold_shift_V": -2.551, "largest_force_left_eV_per_angstrom": 0.073, "dopants": {"La": {"effective_coordination_number": 5.9, "oxygen_bond_angstrom": 2.453, "share_of_its_oxygens_on_Si": 0.31, "share_of_its_oxygens_on_Hf": 0.77}, "Sr": {"effective_coordination_number": 4.7, "oxygen_bond_angstrom": 2.451, "share_of_its_oxygens_on_Si": 0.38, "share_of_its_oxygens_on_Hf": 0.71}}, "Si_O_Si_bridges": 44, "oxygens_on_one_Si": 8, "O_O_bonds": 0}, "structure_from_the_learned_potentials": {"cell_angstrom": [10.5, 10.5, 29.0], "elements": "Si Si O O O O O Si O O Si O O O Si O O O Si O O Si Si O O O O Si O O O O Si O Si O Si O Si O O O O O Si O Si Si Si O O Si Si O O O O O O Si O O O O O Si O Si Si O Si O O O O Hf O Hf Hf Hf O O O O O O Hf Hf Hf O O O Hf Hf Hf O O O O O Hf O O O O Hf Hf O O Hf O Hf O O O Hf Hf O O O Hf Hf O O Hf O Hf Hf O Hf O Hf O O O O O O O O O O O O Sr O O O Sr La La O Sr O O O O Sr Sr O Sr", "tags": "00011101010000001100100100011011000111101101111110000000010110110001011022212212211211211212211211212222111122221212121212111122212211111111222211111111111111111", "positions_angstrom": [[7.484, 8.54, 6.097], [7.099, 0.85, 6.086], [1.597, 6.34, 5.755], [5.321, 4.47, 12.051], [1.93, 7.562, 12.395], [8.221, 9.347, 11.487], [4.735, 9.194, 8.764], [1.758, 8.928, 11.496], [6.748, 2.186, 5.219], [10.03, 0.802, 11.122], [2.865, 2.581, 6.222], [6.34, 3.605, 7.33], [8.898, 7.745, 6.144], [1.711, 3.65, 5.785], [1.023, 4.974, 6.396], [5.766, 0.5, 6.985], [0.05, 5.549, 12.271], [8.051, 4.479, 11.747], [5.43, 6.338, 5.86], [4.28, 2.982, 5.582], [6.576, 2.465, 10.883], [6.027, 9.98, 8.236], [9.657, 0.68, 7.916], [10.39, 3.196, 11.269], [5.428, 6.012, 7.476], [2.886, 7.628, 7.712], [1.308, 4.886, 7.998], [1.566, 6.087, 11.867], [1.559, 6.197, 10.233], [9.919, 5.189, 6.204], [6.599, 0.184, 9.575], [0.964, 5.051, 15.845], [6.574, 5.019, 8.112], [10.076, 2.051, 8.71], [5.82, 3.424, 5.789], [1.772, 1.829, 10.067], [5.716, 1.094, 10.644], [2.701, 5.06, 12.361], [0.789, 3.578, 16.382], [6.456, 7.503, 5.431], [4.345, 1.347, 9.807], [9.731, 5.127, 9.78], [7.07, 8.876, 7.645], [2.135, 10.193, 12.387], [6.589, 4.065, 11.111], [6.45, 4.887, 9.712], [9.609, 4.637, 11.308], [3.747, 3.884, 11.91], [9.486, 9.799, 10.643], [3.097, 2.569, 7.821], [2.08, 8.963, 5.625], [1.762, 10.338, 6.456], [2.645, 7.499, 6.107], [8.332, 1.097, 7.105], [2.472, 10.2, 7.9], [7.482, 9.965, 5.285], [10.321, 6.966, 8.155], [2.758, 8.781, 10.191], [4.007, 6.961, 5.418], [0.53, 5.825, 9.066], [3.484, 2.574, 12.762], [2.395, 1.121, 5.701], [9.381, 10.022, 9.017], [3.529, 3.732, 10.271], [0.201, 0.15, 6.785], [9.241, 6.435, 7.034], [7.943, 5.784, 7.725], [0.177, 1.981, 10.209], [3.154, 8.936, 8.633], [0.254, 8.834, 10.904], [3.173, 2.391, 9.429], [5.884, 4.93, 5.133], [5.656, 4.21, 21.851], [5.658, 7.711, 21.844], [8.184, 0.717, 22.045], [5.577, 7.677, 19.688], [8.181, 7.715, 22.042], [4.4, 0.71, 23.428], [5.862, 0.046, 16.585], [9.649, 4.213, 23.44], [2.93, 7.707, 22.035], [4.408, 9.195, 16.31], [1.273, 5.979, 20.067], [0.409, 0.723, 21.847], [1.738, 2.422, 20.211], [9.357, 4.728, 18.752], [4.401, 4.208, 23.433], [2.937, 9.684, 17.756], [0.292, 0.663, 19.75], [5.69, 2.462, 23.808], [4.393, 9.334, 19.242], [0.405, 4.211, 21.857], [9.65, 7.714, 23.429], [5.658, 7.611, 15.343], [0.274, 4.073, 19.772], [3.25, 2.456, 23.863], [1.657, 9.529, 20.206], [9.52, 7.749, 18.367], [0.441, 9.465, 23.791], [3.957, 3.969, 17.785], [1.818, 9.461, 22.324], [0.407, 7.709, 21.846], [2.934, 0.714, 22.037], [3.251, 9.458, 23.849], [4.36, 6.148, 19.239], [2.989, 2.423, 18.54], [5.488, 4.385, 19.499], [9.734, 2.305, 19.906], [8.5, 5.968, 23.861], [9.653, 0.714, 23.431], [5.66, 0.721, 21.849], [1.814, 2.461, 22.337], [6.541, 4.26, 17.854], [5.689, 9.462, 23.796], [4.326, 0.967, 17.849], [7.066, 5.963, 22.333], [8.28, 9.32, 18.666], [8.181, 4.214, 22.054], [1.71, 2.392, 15.672], [3.251, 5.963, 23.859], [0.515, 7.888, 19.69], [7.068, 9.465, 22.332], [2.051, 10.162, 15.853], [1.666, 0.792, 18.154], [5.591, 0.824, 19.758], [9.992, 0.591, 14.498], [4.398, 7.708, 23.423], [1.813, 5.958, 22.336], [8.502, 9.464, 23.86], [0.375, 0.758, 16.221], [0.44, 5.965, 23.807], [7.066, 2.464, 22.339], [6.811, 2.4, 20.181], [1.829, 8.064, 18.072], [5.154, 8.438, 13.582], [9.601, 9.527, 20.157], [6.734, 5.956, 20.215], [6.845, 6.105, 15.224], [6.859, 9.49, 20.239], [9.651, 0.189, 17.81], [8.502, 2.463, 23.867], [5.689, 5.962, 23.8], [0.442, 2.46, 23.81], [2.93, 4.21, 22.051], [5.344, 4.198, 15.719], [6.734, 7.986, 18.063], [1.346, 3.686, 17.982], [5.689, 1.243, 15.066], [1.111, 1.917, 13.223], [2.622, 5.944, 17.431], [3.859, 10.407, 13.98], [9.906, 2.735, 16.422], [5.961, 8.43, 11.35], [5.537, 0.248, 11.983], [7.049, 9.28, 15.622], [6.959, 0.505, 18.184], [4.196, 6.359, 15.868], [8.181, 6.075, 17.299], [8.239, 2.615, 18.172], [4.373, 2.521, 19.944], [7.791, 0.09, 13.706]]}, "structure_after_r2SCAN": {"cell_angstrom": [10.5, 10.5, 29.0], "elements": "Si Si O O O O O Si O O Si O O O Si O O O Si O O Si Si O O O O Si O O O O Si O Si O Si O Si O O O O O Si O Si Si Si O O Si Si O O O O O O Si O O O O O Si O Si Si O Si O O O O Hf O Hf Hf Hf O O O O O O Hf Hf Hf O O O Hf Hf Hf O O O O O Hf O O O O Hf Hf O O Hf O Hf O O O Hf Hf O O O Hf Hf O O Hf O Hf Hf O Hf O Hf O O O O O O O O O O O O Sr O O O Sr La La O Sr O O O O Sr Sr O Sr", "tags": "00011101010000001100100100011011000111101101111110000000010110110001011022212212211211211212211211212222111122221212121212111122212211111111222211111111111111111", "positions_angstrom": [[7.484, 8.54, 6.097], [7.099, 0.85, 6.086], [1.597, 6.34, 5.755], [5.378, 4.55, 12.02], [1.995, 7.524, 12.395], [8.314, 9.31, 11.413], [4.735, 9.194, 8.764], [1.843, 8.901, 11.512], [6.748, 2.186, 5.219], [10.105, 0.774, 11.079], [2.865, 2.581, 6.222], [6.34, 3.605, 7.33], [8.898, 7.745, 6.144], [1.711, 3.65, 5.785], [1.023, 4.974, 6.396], [5.766, 0.5, 6.985], [0.076, 5.552, 12.273], [8.076, 4.501, 11.746], [5.43, 6.338, 5.86], [4.28, 2.982, 5.582], [6.603, 2.494, 10.84], [6.027, 9.98, 8.236], [9.657, 0.68, 7.916], [10.362, 3.186, 11.261], [5.428, 6.012, 7.476], [2.886, 7.628, 7.712], [1.308, 4.886, 7.998], [1.6, 6.058, 11.877], [1.579, 6.171, 10.234], [9.919, 5.189, 6.204], [6.641, 0.228, 9.516], [1.415, 5.08, 15.532], [6.574, 5.019, 8.112], [10.076, 2.051, 8.71], [5.82, 3.424, 5.789], [1.803, 1.924, 10.076], [5.757, 1.107, 10.615], [2.708, 4.98, 12.318], [1.259, 3.616, 16.097], [6.456, 7.503, 5.431], [4.377, 1.355, 9.778], [9.738, 5.136, 9.786], [7.07, 8.876, 7.645], [2.272, 10.171, 12.347], [6.63, 4.084, 11.099], [6.492, 4.904, 9.7], [9.632, 4.647, 11.319], [3.843, 3.903, 11.841], [9.584, 9.766, 10.601], [3.097, 2.569, 7.821], [2.08, 8.963, 5.625], [1.762, 10.338, 6.456], [2.645, 7.499, 6.107], [8.332, 1.097, 7.105], [2.472, 10.2, 7.9], [7.482, 9.965, 5.285], [10.321, 6.966, 8.155], [2.789, 8.725, 10.172], [4.007, 6.961, 5.418], [0.537, 5.827, 9.076], [3.693, 2.522, 12.577], [2.395, 1.121, 5.701], [9.436, 9.989, 8.979], [3.636, 3.797, 10.188], [0.201, 0.15, 6.785], [9.241, 6.435, 7.034], [7.943, 5.784, 7.725], [0.199, 1.996, 10.2], [3.154, 8.936, 8.633], [0.345, 8.811, 10.887], [3.225, 2.426, 9.428], [5.884, 4.93, 5.133], [6.193, 4.29, 21.58], [6.196, 7.791, 21.574], [8.721, 0.797, 21.775], [6.097, 7.728, 19.44], [8.718, 7.795, 21.772], [4.937, 0.79, 23.158], [6.29, 0.037, 16.404], [10.187, 4.293, 23.17], [3.467, 7.787, 21.765], [4.809, 9.198, 16.182], [1.778, 6.042, 19.773], [0.946, 0.803, 21.576], [2.238, 2.515, 19.948], [9.895, 4.81, 18.433], [4.938, 4.288, 23.163], [3.378, 9.724, 17.687], [0.771, 0.749, 19.511], [6.227, 2.542, 23.538], [4.898, 9.395, 19.039], [0.942, 4.29, 21.587], [10.187, 7.794, 23.159], [6.066, 7.616, 15.182], [0.774, 4.15, 19.5], [3.787, 2.536, 23.592], [2.195, 9.609, 19.87], [10.008, 7.822, 18.105], [0.978, 9.545, 23.521], [4.463, 4.029, 17.568], [2.355, 9.541, 22.054], [0.945, 7.789, 21.576], [3.471, 0.793, 21.767], [3.788, 9.538, 23.579], [4.866, 6.223, 18.987], [3.494, 2.486, 18.31], [6.002, 4.469, 19.254], [10.232, 2.393, 19.636], [9.037, 6.048, 23.591], [10.19, 0.794, 23.161], [6.198, 0.8, 21.578], [2.351, 2.54, 22.066], [7.058, 4.356, 17.604], [6.226, 9.541, 23.525], [4.791, 1.014, 17.642], [7.603, 6.043, 22.063], [8.774, 9.386, 18.435], [8.718, 4.294, 21.784], [2.158, 2.403, 15.386], [3.788, 6.043, 23.589], [1.001, 7.946, 19.426], [7.606, 9.545, 22.062], [2.453, 10.163, 15.666], [2.131, 0.884, 17.905], [6.109, 0.926, 19.521], [10.356, 0.578, 14.34], [4.936, 7.788, 23.153], [2.35, 6.038, 22.066], [9.04, 9.544, 23.59], [0.809, 0.794, 16.023], [0.977, 6.045, 23.537], [7.603, 2.544, 22.068], [7.332, 2.482, 19.903], [2.291, 8.079, 17.81], [5.364, 8.411, 13.477], [10.117, 9.59, 19.911], [7.259, 6.033, 19.938], [7.288, 6.154, 14.93], [7.376, 9.555, 19.972], [10.11, 0.267, 17.59], [9.039, 2.543, 23.597], [6.226, 6.042, 23.53], [0.979, 2.54, 23.54], [3.467, 4.289, 21.781], [5.845, 4.21, 15.532], [7.212, 8.055, 17.773], [1.835, 3.724, 17.685], [6.096, 1.246, 14.899], [1.359, 1.947, 13.058], [3.064, 5.959, 17.21], [4.087, 10.391, 13.962], [10.366, 2.787, 16.127], [6.103, 8.395, 11.322], [5.644, 0.212, 11.91], [7.44, 9.295, 15.36], [7.45, 0.569, 17.921], [4.659, 6.324, 15.677], [8.716, 6.156, 16.978], [8.729, 2.695, 17.905], [4.879, 2.594, 19.714], [8.116, 0.169, 13.57]]}, "run_times": ["melt and quench of 2 cells with the learned potential PET-MAD, 64 runs (161 atoms): 2,054 to 5,359 s each on 4 vCPUs (AMD EPYC, Intel Xeon).", "r²SCAN relaxation, 128 runs (161 atoms): 134 to 1,491 s each on 16 vCPUs (AMD EPYC, Intel Xeon).", "HSE06 single point, 4 runs (161 atoms): 350 to 534 s each on 16 vCPUs (AMD EPYC)."]}